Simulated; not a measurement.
{"material": "ScB₁₂ on Si(001)", "family": "metallic compounds on silicon and germanium", "design": {"semiconductor": "Si", "face": "(001)", "contact": "ScB12"}, "name": "ScB₁₂ on Si(001)", "semiconductor": "Si", "semiconductor_face": "(001)", "contact": "ScB12", "contact_structure": "relaxed from COD 1511397", "contact_space_group": "Fm-3m", "spin": "none, so any magnetic order is left out", "terminating_element": null, "segregated_element": null, "method": "Periodic cells of alternating semiconductor and contact, each with two interfaces and its own orientation of the contact, which takes the strain. The learned potential PET-MAD chose each cell's endings and arrangement. Our DFT code then relaxed all but the semiconductor's middle in r²SCAN (PAW, 480 eV). A barrier joins r²SCAN's Fermi level to the bulk's HSE06 band edges through the electrostatic potential in that middle, with spin–orbit coupling in the valence edge. It and the interface energy are means of the cell's two interfaces. The interface energy is against the bulk semiconductor and the strained contact, whose strain energy is the learned potential's, at the chemical potentials given, and against the pure element for any added atoms. A relaxation has settled once its forces are under 0.12 eV/Å and the next step promises under 0.03 eV, or once they are under 0.35 eV/Å and two steps have gained under 0.03 eV.", "check_against_measurements": {"summary": "This method failed its comparison with measurements on such contacts. Against published barriers of 12 compound contacts on Si and Ge, half of them sputtered nitrides and most with one reading, it was 0.30 eV off (root mean square). The difference between two contacts was 0.36 eV off, which is worse than the 0.26 eV of predicting none, and had the right sign in only 7 of 18 pairs that differ by 0.2 eV or more. Three of the nitrides, including the worst miss, had an amorphous layer at the interface, which the calculation lacks, but it fails without them too. SiGe and interface energies are unchecked. So these values are this method's, and aren't known to be a real contact's.", "properties": {}}, "notes": ["every interface is clean and at 0 K; the search lets the outer 3 to 4 Å of each crystal mix, which for a reactive metal can take up most or all of the contact, as that may be only 11 Å thick", "the search is short and can miss the lowest arrangement, and the barriers have no image lowering or band bending", "the k-mesh is shifted to leave out the zone's centre, so states at a band's very edge aren't sampled; a negative barrier means that the Fermi level lies in the band, and its size is rough", "VASP supplied the band edges' small steps from the k-mesh to the true extrema, and the spin–orbit shift"], "caution": "Some of these results are doubtful; see the notes after them.", "electron_barrier_eV": 0.17, "hole_barrier_eV": 0.95, "hse06_band_gap_eV": 1.12, "interface_energy_J_per_m2": 1.73, "values_are": "means over the cells", "cells_without_a_result": 0, "barrier_standard_error_eV": 0.1, "barrier_standard_error_is": "from the 0.14 eV by which such a contact's cells usually scatter", "chemical_potentials_against_the_elements_eV": {"Si": 0.0, "Sc": -1.49, "B": -0.12}, "cells": [{"contact_face": "(111)", "contact_strains_percent": [4.0, 0.0], "area_angstrom2": 74.0, "formula": "B114Sc15Si91", "electron_barrier_eV": 0.27, "hole_barrier_eV": 0.85, "interface_energy_J_per_m2": 1.65, "rough_electron_barriers_at_the_semiconductors_upper_and_lower_faces_from_the_field_in_its_middle_eV": [0.37, 0.18], "k_mesh": [6, 2, 1], "largest_force_eV_per_angstrom": 0.117, "relaxation_settled": true, "thickest_mixed_layer_angstrom": 0.9, "contact_atoms": 129, "contact_atoms_over_3.6_angstrom_from_the_semiconductors": 82, "structure_from_the_learned_potential": {"lattice_angstrom": [[3.846, 3.846, 0.0], [-11.539, 7.693, 0.0], [3.309, -1.145, 39.253]], "species": ["B", "B", "B", "B", "B", "B", "B", "B", "B", "B", "B", "B", "B", "B", "B", "B", "B", "B", "B", "B", "B", "B", "B", "B", "B", "B", "B", "Sc", "Sc", "Sc", "Sc", "Si", "Si", "Si", "Si", "Si", "Si", "Si", "Si", "Si", "Si", "Si", "Si", "Si", "Si", "Si", "Si", "Si", "Si", "Si", "Si", "Si", "Si", "Si", "Si", "Si", "Si", "Si", "Si", "Si", "Si", "Si", "Si", "Si", "Si", "Si", "Si", "Si", "Si", "Si", "Si", "Si", "Si", "Si", "Si", "Si", "Si", "Si", "Si", "Si", "Si", "Si", "Si", "Si", "Si", "Si", "Si", "Si", "Si", "Si", "Si", "Si", "Si", "Si", "Si", "Si", "Si", "Si", "Si", "Si", "Si", "Si", "Si", "Si", "Si", "Si", "Si", "Si", "Si", "Si", "Si", "Si", "Si", "Si", "Si", "Si", "Si", "Si", "Si", "Si", "Si", "Sc", "Sc", "Si", "B", "B", "B", "B", "B", "B", "Sc", "Sc", "Sc", "B", "B", "B", "B", "B", "B", "B", "B", "B", "B", "B", "B", "B", "B", "B", "B", "B", "B", "B", "B", "B", "B", "B", "B", "B", "B", "B", "B", "B", "B", "B", "B", "B", "B", "B", "B", "Sc", "Sc", "Sc", "B", "B", "B", "B", "B", "B", "B", "B", "B", "B", "B", "B", "B", "B", "B", "B", "B", "B", "B", "B", "B", "B", "B", "B", "B", "B", "B", "B", "B", "B", "B", "B", "B", "B", "B", "B", "Sc", "Sc", "Sc", "B", "B", "B", "B", "B", "B", "B", "B", "B"], "cartesian_positions_angstrom": [[-9.716, 6.798, -13.73], [0.487, 4.145, -13.632], [-4.532, 5.475, -13.608], [-0.753, 2.92, -13.658], [-7.11, 9.381, -13.636], [-5.785, 4.224, -13.59], [-1.517, 6.343, -13.685], [0.123, 5.929, -13.729], [-3.699, 8.504, -13.642], [-2.469, 3.4, -13.541], [-2.814, 5.071, -13.599], [-0.347, 1.189, -13.587], [-10.227, 8.468, -13.554], [2.218, 3.734, -13.554], [-7.93, 6.334, -13.496], [-8.852, 9.732, -13.46], [-4.907, 7.168, -13.303], [-6.702, 7.59, -13.281], [-9.34, 7.837, -12.226], [1.459, 4.548, -12.17], [-3.574, 5.916, -12.149], [-7.891, 8.878, -12.139], [-1.142, 2.014, -12.158], [-2.098, 6.987, -12.149], [-2.907, 2.399, -12.136], [-3.68, 7.647, -12.057], [-7.803, 7.18, -11.902], [-1.137, 4.562, -11.842], [-5.446, 9.14, -11.801], [-6.045, 5.652, -11.714], [-7.786, 11.248, -11.708], [-4.383, 3.069, -10.767], [1.127, 4.077, -10.284], [-0.229, 2.164, -10.283], [-3.82, 5.254, -10.21], [-7.73, 8.982, -10.031], [-7.702, 6.62, -9.9], [-1.861, 5.785, -9.003], [1.865, 2.005, -8.961], [-5.733, 5.826, -8.866], [-5.794, 9.657, -8.841], [-1.91, 1.817, -8.748], [-1.978, 7.69, -7.552], [-1.94, 3.87, -7.537], [-9.7, 7.754, -7.51], [-5.687, 7.733, -7.474], [1.983, 3.79, -7.376], [3.875, 3.837, -6.052], [-3.817, 7.695, -6.096], [-7.699, 7.704, -6.175], [-0.016, 3.833, -6.133], [-3.874, 3.866, -6.166], [0.0, 1.923, -4.76], [-7.693, 5.77, -4.76], [-7.693, 9.616, -4.76], [0.0, 5.77, -4.76], [-3.846, 5.77, -4.76], [-5.77, 9.616, -3.4], [-1.923, 5.77, -3.4], [-5.77, 5.77, -3.4], [1.923, 1.923, -3.4], [-1.923, 1.923, -3.4], [-9.616, 7.693, -2.04], [-1.923, 7.693, -2.04], [-5.77, 7.693, -2.04], [1.923, 3.846, -2.04], [-1.923, 3.846, -2.04], [-3.846, 7.693, -0.68], [0.0, 3.846, -0.68], [-3.846, 3.846, -0.68], [-7.693, 7.693, -0.68], [3.846, 3.846, -0.68], [-7.693, 5.77, 0.68], [0.0, 5.77, 0.68], [-3.846, 5.77, 0.68], [-7.693, 9.616, 0.68], [0.0, 1.923, 0.68], [-1.923, 5.77, 2.04], [1.923, 1.923, 2.04], [-1.923, 1.923, 2.04], [-5.77, 5.77, 2.04], [-5.77, 9.616, 2.04], [-1.923, 7.693, 3.4], [1.923, 3.846, 3.4], [-1.923, 3.846, 3.4], [-5.77, 7.693, 3.4], [-9.616, 7.693, 3.4], [0.0, 3.846, 4.76], [-7.693, 7.693, 4.76], [3.846, 3.846, 4.76], [-3.846, 3.846, 4.76], [-3.846, 7.693, 4.76], [-0.049, 5.774, 6.103], [-7.643, 9.603, 6.107], [-0.007, 1.923, 6.112], [-3.871, 5.786, 6.146], [-7.672, 5.761, 6.147], [-9.575, 9.576, 7.412], [-1.977, 1.933, 7.426], [-1.949, 5.846, 7.508], [-5.739, 9.553, 7.519], [-5.772, 5.771, 7.567], [1.922, 3.814, 8.717], [-2.037, 3.88, 8.76], [-9.55, 7.67, 8.795], [-5.737, 7.668, 8.984], [-5.763, 3.883, 8.998], [-0.071, 3.74, 9.94], [0.029, 0.081, 10.045], [-7.717, 7.666, 10.293], [-3.795, 3.919, 10.354], [-3.83, 7.687, 10.429], [0.154, 5.596, 11.255], [-7.786, 9.773, 11.418], [-0.076, 1.945, 11.452], [-7.686, 5.778, 11.798], [-3.625, 5.836, 12.018], [1.899, 5.086, 12.702], [1.743, 2.561, 12.737], [-1.417, 5.43, 12.88], [-5.923, 9.618, 12.931], [-8.242, 8.111, 13.386], [-5.751, 4.288, 13.399], [-4.492, 6.664, 14.168], [-5.965, 7.967, 14.143], [-0.414, 6.493, 14.334], [-10.245, 7.254, 14.397], [-2.7, 1.945, 14.43], [-0.331, 4.781, 14.536], [-10.062, 9.044, 14.622], [2.084, 3.621, 15.248], [-2.882, 4.554, 15.296], [-8.173, 5.814, 15.292], [-3.075, 7.321, 15.609], [-7.039, 10.091, 15.621], [-6.763, 8.272, 15.611], [-0.51, 3.634, 15.738], [-1.654, 2.233, 15.772], [0.207, 2.013, 15.761], [-1.278, 7.076, 15.69], [-5.781, 4.94, 15.692], [-8.497, 9.002, 15.746], [-8.594, 7.658, 17.025], [-4.674, 5.139, 17.135], [-3.409, 6.361, 17.106], [-6.003, 10.268, 17.081], [0.546, 3.889, 17.162], [-0.436, 0.893, 17.022], [1.755, 5.187, 17.27], [-7.792, 10.703, 17.091], [-3.84, 8.118, 17.096], [-5.574, 8.538, 17.082], [-6.864, 7.297, 17.15], [-1.642, 6.004, 17.192], [-6.429, 5.651, 17.111], [-1.192, 4.321, 17.26], [-4.177, 3.436, 17.16], [-2.508, 3.045, 17.203], [0.825, 2.082, 17.472], [-9.043, 9.331, 17.387], [-2.479, 6.777, 18.587], [-0.819, 1.604, 18.604], [-7.777, 8.059, 18.542], [-4.931, 4.115, 18.605], [0.134, 3.148, 18.69], [-6.288, 9.195, 18.564], [-6.63, 4.692, 18.577], [-1.588, 3.294, 18.672], [-7.971, 9.786, 18.649], [-0.07, 5.714, 19.222], [-10.284, 7.954, 19.141], [-5.043, 6.868, 19.218], [-2.756, 5.783, 19.954], [2.69, 4.405, 19.99], [-8.078, 7.102, 19.984], [-3.96, 4.415, 20.004], [1.127, 3.504, 20.06], [-5.238, 9.48, 19.909], [-2.178, 4.125, 20.01], [-8.814, 10.33, 20.014], [-7.31, 5.439, 19.941], [-4.321, 3.436, 21.434], [0.931, 2.156, 21.312], [-5.578, 8.617, 21.394], [-1.674, 6.002, 21.356], [-0.427, 0.993, 21.502], [-6.774, 7.321, 21.264], [-2.642, 2.981, 21.258], [-8.812, 9.548, 21.634], [-3.829, 8.179, 21.36], [-3.429, 6.489, 21.435], [1.598, 5.116, 21.19], [-8.423, 7.829, 21.599], [-1.335, 4.195, 21.635], [-7.643, 10.875, 21.211], [-6.375, 5.602, 21.418], [-4.726, 5.172, 21.457], [0.412, 3.805, 21.64], [-5.911, 10.469, 21.204], [-3.114, 3.762, 22.805], [1.664, 2.584, 22.841], [-4.532, 8.885, 22.829], [-2.022, 5.209, 22.912], [3.184, 3.554, 22.786], [-7.174, 6.459, 22.771], [-3.755, 5.483, 22.911], [1.579, 4.361, 22.829], [-8.938, 6.694, 22.838], [-0.835, 2.707, 23.663], [-7.212, 8.976, 23.694], [-2.152, 7.803, 23.376], [-3.451, 2.821, 24.19], [-10.16, 9.206, 24.205], [-4.813, 7.919, 24.207], [-0.987, 5.515, 24.273], [-11.256, 7.769, 24.152], [-6.184, 6.722, 24.156], [0.761, 4.949, 24.184], [-9.546, 7.458, 24.209], [-4.434, 6.183, 24.311]]}, "structure_relaxed_in_r2scan": {"lattice_angstrom": [[3.846, 3.846, 0.0], [-11.539, 7.693, 0.0], [3.382, -1.092, 39.288]], "species": ["B", "B", "B", "B", "B", "B", "B", "B", "B", "B", "B", "B", "B", "B", "B", "B", "B", "B", "B", "B", "B", "B", "B", "B", "B", "B", "B", "Sc", "Sc", "Sc", "Sc", "Si", "Si", "Si", "Si", "Si", "Si", "Si", "Si", "Si", "Si", "Si", "Si", "Si", "Si", "Si", "Si", "Si", "Si", "Si", "Si", "Si", "Si", "Si", "Si", "Si", "Si", "Si", "Si", "Si", "Si", "Si", "Si", "Si", "Si", "Si", "Si", "Si", "Si", "Si", "Si", "Si", "Si", "Si", "Si", "Si", "Si", "Si", "Si", "Si", "Si", "Si", "Si", "Si", "Si", "Si", "Si", "Si", "Si", "Si", "Si", "Si", "Si", "Si", "Si", "Si", "Si", "Si", "Si", "Si", "Si", "Si", "Si", "Si", "Si", "Si", "Si", "Si", "Si", "Si", "Si", "Si", "Si", "Si", "Si", "Si", "Si", "Si", "Si", "Si", "Si", "Sc", "Sc", "Si", "B", "B", "B", "B", "B", "B", "Sc", "Sc", "Sc", "B", "B", "B", "B", "B", "B", "B", "B", "B", "B", "B", "B", "B", "B", "B", "B", "B", "B", "B", "B", "B", "B", "B", "B", "B", "B", "B", "B", "B", "B", "B", "B", "B", "B", "B", "B", "Sc", "Sc", "Sc", "B", "B", "B", "B", "B", "B", "B", "B", "B", "B", "B", "B", "B", "B", "B", "B", "B", "B", "B", "B", "B", "B", "B", "B", "B", "B", "B", "B", "B", "B", "B", "B", "B", "B", "B", "B", "Sc", "Sc", "Sc", "B", "B", "B", "B", "B", "B", "B", "B", "B"], "cartesian_positions_angstrom": [[-9.69, 6.809, -13.888], [0.498, 4.178, -13.674], [-4.582, 5.468, -13.591], [-0.741, 2.97, -13.651], [-7.106, 9.398, -13.755], [-5.802, 4.199, -13.616], [-1.541, 6.311, -13.645], [0.088, 5.916, -13.655], [-3.721, 8.505, -13.58], [-2.491, 3.418, -13.608], [-2.851, 5.055, -13.641], [-0.356, 1.221, -13.595], [-10.223, 8.471, -13.57], [2.224, 3.754, -13.57], [-7.954, 6.358, -13.459], [-8.822, 9.789, -13.536], [-4.975, 7.197, -13.392], [-6.717, 7.612, -13.304], [-9.309, 7.639, -12.338], [1.441, 4.602, -12.227], [-3.532, 5.857, -12.151], [-7.9, 8.865, -12.254], [-1.131, 2.055, -12.161], [-2.144, 7.001, -12.15], [-2.877, 2.458, -12.14], [-3.789, 7.575, -12.032], [-7.756, 7.214, -11.863], [-1.196, 4.578, -11.81], [-5.444, 9.115, -11.82], [-6.037, 5.64, -11.72], [-7.784, 11.268, -11.739], [-4.362, 3.116, -10.788], [1.237, 4.09, -10.332], [-0.219, 2.185, -10.285], [-3.774, 5.288, -10.204], [-7.744, 8.973, -10.065], [-7.705, 6.614, -9.874], [-1.828, 5.78, -8.977], [1.838, 1.989, -8.997], [-5.715, 5.858, -8.85], [-5.828, 9.654, -8.831], [-1.905, 1.85, -8.748], [-1.965, 7.708, -7.551], [-1.93, 3.877, -7.518], [-9.7, 7.756, -7.502], [-5.696, 7.74, -7.457], [1.973, 3.791, -7.404], [3.86, 3.83, -6.06], [-3.812, 7.698, -6.096], [-7.706, 7.699, -6.166], [-0.008, 3.834, -6.126], [-3.864, 3.869, -6.162], [0.0, 1.923, -4.76], [-7.693, 5.77, -4.76], [-7.693, 9.616, -4.76], [0.0, 5.77, -4.76], [-3.846, 5.77, -4.76], [-5.77, 9.616, -3.4], [-1.923, 5.77, -3.4], [-5.77, 5.77, -3.4], [1.923, 1.923, -3.4], [-1.923, 1.923, -3.4], [-9.616, 7.693, -2.04], [-1.923, 7.693, -2.04], [-5.77, 7.693, -2.04], [1.923, 3.846, -2.04], [-1.923, 3.846, -2.04], [-3.846, 7.693, -0.68], [0.0, 3.846, -0.68], [-3.846, 3.846, -0.68], [-7.693, 7.693, -0.68], [3.846, 3.846, -0.68], [-7.693, 5.77, 0.68], [0.0, 5.77, 0.68], [-3.846, 5.77, 0.68], [-7.693, 9.616, 0.68], [0.0, 1.923, 0.68], [-1.923, 5.77, 2.04], [1.923, 1.923, 2.04], [-1.923, 1.923, 2.04], [-5.77, 5.77, 2.04], [-5.77, 9.616, 2.04], [-1.923, 7.693, 3.4], [1.923, 3.846, 3.4], [-1.923, 3.846, 3.4], [-5.77, 7.693, 3.4], [-9.616, 7.693, 3.4], [0.0, 3.846, 4.76], [-7.693, 7.693, 4.76], [3.846, 3.846, 4.76], [-3.846, 3.846, 4.76], [-3.846, 7.693, 4.76], [-0.041, 5.777, 6.1], [-7.64, 9.6, 6.099], [-0.005, 1.927, 6.114], [-3.867, 5.788, 6.151], [-7.674, 5.758, 6.148], [-9.567, 9.58, 7.402], [-1.974, 1.946, 7.428], [-1.937, 5.86, 7.505], [-5.744, 9.545, 7.516], [-5.774, 5.762, 7.57], [1.933, 3.82, 8.7], [-2.012, 3.902, 8.761], [-9.554, 7.666, 8.773], [-5.743, 7.659, 8.984], [-5.765, 3.882, 9.016], [-0.042, 3.748, 9.935], [0.031, 0.103, 10.024], [-7.739, 7.652, 10.276], [-3.776, 3.94, 10.354], [-3.84, 7.675, 10.45], [0.206, 5.622, 11.219], [-7.804, 9.777, 11.371], [-0.06, 1.959, 11.452], [-7.738, 5.779, 11.813], [-3.591, 5.857, 12.095], [1.922, 5.102, 12.697], [1.764, 2.589, 12.723], [-1.338, 5.461, 12.858], [-6.014, 9.71, 12.946], [-8.25, 8.11, 13.306], [-5.784, 4.274, 13.476], [-4.491, 6.764, 14.204], [-5.994, 8.034, 14.159], [-0.422, 6.495, 14.382], [-10.222, 7.329, 14.374], [-2.667, 1.953, 14.461], [-0.287, 4.791, 14.558], [-9.968, 9.082, 14.67], [2.128, 3.687, 15.213], [-2.789, 4.673, 15.295], [-8.118, 5.872, 15.299], [-3.06, 7.414, 15.641], [-6.955, 10.167, 15.624], [-6.71, 8.364, 15.636], [-0.466, 3.661, 15.763], [-1.616, 2.252, 15.803], [0.259, 2.046, 15.783], [-1.267, 7.123, 15.718], [-5.738, 5.016, 15.686], [-8.418, 9.127, 15.785], [-8.549, 7.722, 17.03], [-4.626, 5.199, 17.138], [-3.358, 6.42, 17.133], [-5.958, 10.328, 17.079], [0.57, 3.92, 17.189], [-0.406, 0.924, 17.012], [1.781, 5.228, 17.298], [-7.78, 10.725, 17.059], [-3.82, 8.195, 17.111], [-5.524, 8.59, 17.109], [-6.826, 7.345, 17.138], [-1.605, 6.034, 17.203], [-6.386, 5.702, 17.136], [-1.172, 4.362, 17.266], [-4.148, 3.492, 17.182], [-2.472, 3.085, 17.21], [0.847, 2.098, 17.521], [-9.006, 9.372, 17.436], [-2.388, 6.797, 18.619], [-0.743, 1.647, 18.593], [-7.711, 8.123, 18.536], [-4.904, 4.222, 18.628], [0.202, 3.174, 18.726], [-6.249, 9.292, 18.562], [-6.627, 4.703, 18.603], [-1.544, 3.324, 18.69], [-7.916, 9.852, 18.667], [-0.085, 5.766, 19.266], [-10.191, 8.04, 19.252], [-4.996, 6.914, 19.079], [-2.655, 5.788, 19.978], [2.734, 4.492, 19.979], [-7.972, 7.116, 19.944], [-3.964, 4.552, 20.03], [1.215, 3.555, 20.072], [-5.215, 9.578, 19.891], [-2.209, 4.07, 20.031], [-8.72, 10.402, 20.051], [-7.262, 5.458, 19.99], [-4.228, 3.413, 21.398], [1.089, 2.198, 21.289], [-5.459, 8.544, 21.253], [-1.611, 6.01, 21.393], [-0.234, 1.02, 21.409], [-6.678, 7.247, 21.158], [-2.533, 2.974, 21.365], [-8.725, 9.511, 21.578], [-3.751, 8.14, 21.396], [-3.392, 6.455, 21.443], [1.732, 5.151, 21.282], [-8.302, 7.809, 21.608], [-1.26, 4.225, 21.598], [-7.55, 10.844, 21.333], [-6.363, 5.531, 21.54], [-4.685, 5.125, 21.579], [0.465, 3.854, 21.618], [-5.864, 10.395, 21.315], [-3.18, 3.811, 22.837], [1.863, 2.588, 22.864], [-4.475, 8.948, 22.778], [-1.972, 5.182, 22.935], [3.24, 3.825, 22.824], [-7.167, 6.637, 22.734], [-3.694, 5.544, 22.969], [1.538, 4.329, 22.887], [-8.888, 6.76, 22.866], [-0.766, 2.698, 23.718], [-7.179, 9.148, 23.764], [-2.042, 7.719, 23.494], [-3.488, 2.882, 24.224], [-9.975, 9.264, 24.215], [-4.76, 8.007, 24.165], [-0.934, 5.469, 24.29], [-11.213, 7.964, 24.193], [-6.164, 6.866, 24.114], [0.822, 5.023, 24.224], [-9.525, 7.495, 24.245], [-4.481, 6.225, 24.338]]}}, {"contact_face": "(100)", "contact_strains_percent": [4.0, 4.0], "area_angstrom2": 59.2, "formula": "B100Sc13Si68", "electron_barrier_eV": 0.08, "hole_barrier_eV": 1.04, "interface_energy_J_per_m2": 1.8, "k_mesh": [4, 4, 1], "largest_force_eV_per_angstrom": 0.077, "relaxation_settled": true, "thickest_mixed_layer_angstrom": 2.0, "contact_atoms": 113, "contact_atoms_over_3.6_angstrom_from_the_semiconductors": 73, "structure_from_the_learned_potential": {"lattice_angstrom": [[7.693, 0.0, 0.0], [0.0, 7.693, 0.0], [-1.372, -2.563, 39.362]], "species": ["B", "B", "B", "B", "B", "B", "B", "B", "B", "B", "B", "B", "B", "B", "B", "B", "Sc", "Sc", "B", "B", "B", "B", "B", "B", "B", "B", "Si", "Si", "Sc", "Si", "Si", "Si", "Si", "Si", "Si", "Si", "Si", "Si", "Si", "Si", "Si", "Si", "Si", "Si", "Si", "Si", "Si", "Si", "Si", "Si", "Si", "Si", "Si", "Si", "Si", "Si", "Si", "Si", "Si", "Si", "Si", "Si", "Si", "Si", "Si", "Si", "Si", "Si", "Si", "Si", "Si", "Si", "Si", "Si", "Si", "Si", "Si", "Si", "Si", "Si", "Si", "Si", "Si", "Si", "Si", "Si", "Si", "Si", "Si", "Si", "Si", "Sc", "Si", "Sc", "Si", "Si", "Si", "B", "B", "B", "Sc", "B", "Sc", "B", "B", "B", "B", "B", "B", "B", "B", "B", "B", "B", "B", "B", "B", "B", "B", "Sc", "Sc", "B", "B", "B", "B", "B", "B", "B", "B", "B", "B", "B", "B", "B", "B", "B", "B", "B", "B", "B", "B", "B", "B", "B", "B", "Sc", "Sc", "B", "B", "B", "B", "B", "B", "B", "B", "B", "B", "B", "B", "B", "B", "B", "B", "B", "B", "B", "B", "B", "B", "B", "B", "Sc", "Sc", "B", "B", "B", "B", "B", "B", "B", "B"], "cartesian_positions_angstrom": [[7.124, 5.826, -14.496], [5.784, 4.537, -14.236], [1.94, 0.584, -14.477], [3.242, 1.954, -14.196], [4.432, 5.824, -14.516], [0.628, 1.954, -14.202], [5.783, 7.081, -14.218], [1.936, 3.193, -14.209], [0.675, 5.812, -13.311], [3.195, 5.812, -13.318], [5.784, 3.328, -12.915], [4.465, 1.974, -12.971], [1.936, 7.048, -13.184], [7.104, 1.972, -12.974], [5.783, 0.634, -12.936], [1.937, 4.444, -12.939], [5.787, 5.864, -12.191], [1.933, 1.505, -12.2], [0.544, 6.947, -11.992], [3.333, 6.937, -11.991], [4.401, 0.563, -11.835], [7.165, 0.567, -11.83], [0.456, 4.848, -11.921], [3.416, 4.858, -11.921], [7.15, 3.437, -11.75], [4.418, 3.446, -11.755], [7.424, 1.935, -10.359], [4.136, 1.937, -10.372], [1.938, 3.805, -10.416], [3.605, 5.987, -10.18], [0.26, 5.989, -10.185], [1.927, 1.722, -8.983], [5.777, 5.839, -9.07], [5.776, 1.938, -8.721], [1.93, 5.785, -8.61], [5.769, 3.947, -7.561], [5.771, 7.653, -7.515], [1.924, 3.708, -7.484], [1.924, 0.026, -7.365], [3.872, 3.847, -6.149], [3.891, 0.0, -6.098], [-0.025, 3.848, -6.15], [-0.042, -0.0, -6.098], [3.846, 5.77, -4.76], [3.846, 1.923, -4.76], [0.0, 5.77, -4.76], [0.0, 1.923, -4.76], [5.77, 1.923, -3.4], [5.77, 5.77, -3.4], [1.923, 1.923, -3.4], [1.923, 5.77, -3.4], [5.77, 3.846, -2.04], [5.77, 7.693, -2.04], [1.923, 3.846, -2.04], [1.923, 7.693, -2.04], [0.0, 0.0, -0.68], [0.0, 3.846, -0.68], [3.846, 0.0, -0.68], [3.846, 3.846, -0.68], [0.0, 1.923, 0.68], [0.0, 5.77, 0.68], [3.846, 1.923, 0.68], [3.846, 5.77, 0.68], [1.923, 5.77, 2.04], [1.923, 1.923, 2.04], [5.77, 5.77, 2.04], [5.77, 1.923, 2.04], [1.923, 7.693, 3.4], [1.923, 3.846, 3.4], [5.77, 7.693, 3.4], [5.77, 3.846, 3.4], [3.846, 3.846, 4.76], [3.846, 0.0, 4.76], [0.0, 3.846, 4.76], [0.0, 0.0, 4.76], [3.858, 5.766, 6.073], [3.872, 1.928, 6.182], [7.65, 5.763, 6.119], [7.705, 1.927, 6.117], [1.939, 5.743, 7.386], [5.715, 5.748, 7.481], [5.841, 1.917, 7.529], [1.897, 1.988, 7.536], [1.775, 7.628, 8.746], [5.733, 7.66, 8.862], [5.847, 3.855, 8.866], [2.025, 3.964, 8.934], [3.616, 7.594, 10.153], [7.705, 4.551, 10.197], [7.691, 7.007, 10.218], [4.003, 3.637, 10.29], [1.544, 1.935, 10.71], [4.126, 5.698, 11.408], [5.66, 0.486, 11.642], [7.304, 2.108, 12.696], [7.188, 4.498, 12.633], [2.984, 0.784, 12.58], [5.707, 5.897, 12.738], [1.702, 2.478, 13.015], [2.92, 5.613, 12.982], [4.123, 3.366, 13.183], [1.75, 4.412, 13.189], [0.627, 6.932, 13.227], [5.72, 7.1, 13.973], [4.394, 5.696, 14.062], [4.484, 0.734, 13.966], [1.828, 3.29, 14.501], [0.626, 1.994, 14.41], [7.02, 3.279, 14.402], [3.006, 7.003, 14.052], [0.558, 4.538, 14.457], [6.954, 7.098, 15.264], [4.414, 4.503, 15.312], [0.574, 0.671, 15.47], [3.077, 3.267, 15.628], [5.706, 3.254, 15.473], [4.405, 1.978, 15.263], [1.834, 7.086, 15.32], [0.548, 5.764, 15.624], [0.513, 3.11, 16.64], [4.43, 7.179, 16.196], [6.751, 5.999, 16.645], [3.248, 1.78, 16.623], [1.991, 0.503, 16.661], [5.475, 4.705, 16.679], [6.842, 0.548, 16.616], [3.375, 4.739, 16.702], [2.064, 6.017, 16.683], [5.604, 1.833, 16.6], [0.548, 5.653, 17.596], [4.418, 2.004, 17.909], [1.639, 7.079, 18.032], [5.755, 3.212, 17.759], [7.129, 7.089, 17.983], [3.047, 3.215, 17.689], [0.552, 0.761, 17.75], [4.417, 4.344, 18.066], [4.411, 0.639, 18.977], [0.554, 4.401, 18.844], [2.973, 7.087, 19.181], [6.943, 3.226, 19.015], [5.777, 7.088, 19.098], [1.846, 3.222, 18.95], [4.418, 5.595, 19.281], [0.553, 1.972, 19.005], [4.402, 3.034, 20.227], [0.501, 7.276, 20.248], [2.96, 5.707, 20.239], [6.91, 1.935, 20.234], [5.661, 0.736, 20.241], [1.672, 4.561, 20.237], [3.157, 0.775, 20.234], [7.17, 4.608, 20.242], [5.875, 5.765, 20.243], [1.915, 1.984, 20.226], [4.418, 5.579, 21.178], [0.559, 1.958, 21.446], [5.764, 7.084, 21.398], [1.844, 3.214, 21.505], [2.986, 7.086, 21.308], [6.952, 3.219, 21.46], [4.406, 0.635, 21.5], [0.56, 4.392, 21.64], [0.556, 0.739, 22.675], [4.408, 4.332, 22.385], [7.123, 7.081, 22.515], [3.045, 3.208, 22.754], [1.665, 7.076, 22.479], [5.762, 3.208, 22.722], [0.559, 5.627, 22.903], [4.409, 1.989, 22.563], [0.556, 3.021, 23.87], [4.432, 7.21, 24.134], [6.758, 5.957, 23.824], [3.193, 1.805, 23.835], [1.929, 0.561, 23.856], [5.448, 4.718, 23.761], [6.902, 0.591, 23.869], [3.378, 4.73, 23.759], [2.068, 5.986, 23.811], [5.636, 1.825, 23.837]]}, "structure_relaxed_in_r2scan": {"lattice_angstrom": [[7.693, 0.0, 0.0], [0.0, 7.693, 0.0], [-1.336, -2.624, 39.315]], "species": ["B", "B", "B", "B", "B", "B", "B", "B", "B", "B", "B", "B", "B", "B", "B", "B", "Sc", "Sc", "B", "B", "B", "B", "B", "B", "B", "B", "Si", "Si", "Sc", "Si", "Si", "Si", "Si", "Si", "Si", "Si", "Si", "Si", "Si", "Si", "Si", "Si", "Si", "Si", "Si", "Si", "Si", "Si", "Si", "Si", "Si", "Si", "Si", "Si", "Si", "Si", "Si", "Si", "Si", "Si", "Si", "Si", "Si", "Si", "Si", "Si", "Si", "Si", "Si", "Si", "Si", "Si", "Si", "Si", "Si", "Si", "Si", "Si", "Si", "Si", "Si", "Si", "Si", "Si", "Si", "Si", "Si", "Si", "Si", "Si", "Si", "Sc", "Si", "Sc", "Si", "Si", "Si", "B", "B", "B", "Sc", "B", "Sc", "B", "B", "B", "B", "B", "B", "B", "B", "B", "B", "B", "B", "B", "B", "B", "B", "Sc", "Sc", "B", "B", "B", "B", "B", "B", "B", "B", "B", "B", "B", "B", "B", "B", "B", "B", "B", "B", "B", "B", "B", "B", "B", "B", "Sc", "Sc", "B", "B", "B", "B", "B", "B", "B", "B", "B", "B", "B", "B", "B", "B", "B", "B", "B", "B", "B", "B", "B", "B", "B", "B", "Sc", "Sc", "B", "B", "B", "B", "B", "B", "B", "B"], "cartesian_positions_angstrom": [[7.08, 5.863, -14.561], [5.772, 4.528, -14.184], [1.927, 0.659, -14.501], [3.244, 2.008, -14.192], [4.468, 5.866, -14.556], [0.611, 2.008, -14.191], [5.77, 7.205, -14.216], [1.927, 3.297, -14.351], [0.623, 5.851, -13.352], [3.229, 5.852, -13.352], [5.771, 3.357, -12.867], [4.438, 2.008, -12.961], [1.925, 7.092, -13.24], [7.107, 2.006, -12.962], [5.772, 0.698, -12.936], [1.926, 4.558, -13.112], [5.773, 5.902, -12.252], [1.923, 1.466, -12.158], [0.52, 7.004, -12.06], [3.33, 7.005, -12.057], [4.381, 0.609, -11.843], [7.164, 0.61, -11.843], [0.486, 4.811, -12.012], [3.365, 4.812, -12.011], [7.246, 3.406, -11.768], [4.298, 3.408, -11.767], [7.406, 1.937, -10.315], [4.136, 1.938, -10.316], [1.927, 3.802, -10.498], [3.555, 6.008, -10.268], [0.293, 6.003, -10.269], [1.924, 1.711, -8.962], [5.77, 5.829, -9.131], [5.77, 1.945, -8.671], [1.924, 5.806, -8.658], [5.769, 3.97, -7.557], [5.77, 7.628, -7.536], [1.923, 3.716, -7.512], [1.924, 0.017, -7.362], [3.863, 3.854, -6.155], [3.896, -0.007, -6.104], [-0.017, 3.854, -6.155], [-0.049, -0.007, -6.104], [3.846, 5.77, -4.76], [3.846, 1.923, -4.76], [0.0, 5.77, -4.76], [0.0, 1.923, -4.76], [5.77, 1.923, -3.4], [5.77, 5.77, -3.4], [1.923, 1.923, -3.4], [1.923, 5.77, -3.4], [5.77, 3.846, -2.04], [5.77, 7.693, -2.04], [1.923, 3.846, -2.04], [1.923, 7.693, -2.04], [0.0, 0.0, -0.68], [0.0, 3.846, -0.68], [3.846, 0.0, -0.68], [3.846, 3.846, -0.68], [0.0, 1.923, 0.68], [0.0, 5.77, 0.68], [3.846, 1.923, 0.68], [3.846, 5.77, 0.68], [1.923, 5.77, 2.04], [1.923, 1.923, 2.04], [5.77, 5.77, 2.04], [5.77, 1.923, 2.04], [1.923, 7.693, 3.4], [1.923, 3.846, 3.4], [5.77, 7.693, 3.4], [5.77, 3.846, 3.4], [3.846, 3.846, 4.76], [3.846, 0.0, 4.76], [0.0, 3.846, 4.76], [0.0, 0.0, 4.76], [3.862, 5.763, 6.084], [3.861, 1.938, 6.188], [7.651, 5.762, 6.12], [7.704, 1.929, 6.108], [1.932, 5.737, 7.402], [5.727, 5.75, 7.498], [5.844, 1.937, 7.519], [1.881, 2.001, 7.538], [1.806, 7.643, 8.735], [5.734, 7.675, 8.851], [5.83, 3.855, 8.903], [1.99, 3.976, 8.971], [3.652, 7.651, 10.162], [7.685, 4.621, 10.259], [7.689, 7.07, 10.187], [3.979, 3.63, 10.302], [1.636, 1.911, 10.773], [4.13, 5.694, 11.392], [5.657, 0.398, 11.71], [7.33, 2.021, 12.778], [7.144, 4.433, 12.672], [2.953, 0.791, 12.653], [5.699, 5.845, 12.77], [1.728, 2.494, 13.063], [2.938, 5.584, 12.985], [4.146, 3.387, 13.203], [1.812, 4.358, 13.217], [0.663, 6.869, 13.219], [5.716, 7.073, 13.993], [4.403, 5.69, 14.081], [4.51, 0.733, 13.967], [1.872, 3.292, 14.552], [0.658, 2.004, 14.497], [7.038, 3.244, 14.463], [3.019, 6.968, 14.059], [0.585, 4.548, 14.456], [6.948, 7.084, 15.25], [4.441, 4.536, 15.33], [0.601, 0.675, 15.551], [3.138, 3.248, 15.655], [5.734, 3.234, 15.554], [4.433, 1.942, 15.254], [1.889, 7.079, 15.316], [0.56, 5.799, 15.604], [0.573, 3.231, 16.613], [4.419, 7.081, 16.1], [6.773, 6.059, 16.666], [3.404, 1.736, 16.667], [2.086, 0.44, 16.679], [5.493, 4.724, 16.681], [6.786, 0.433, 16.649], [3.395, 4.725, 16.708], [2.074, 6.024, 16.685], [5.48, 1.743, 16.647], [0.585, 5.701, 17.654], [4.447, 2.139, 18.032], [1.695, 7.086, 18.031], [5.844, 3.23, 17.647], [7.169, 7.086, 18.024], [3.04, 3.228, 17.663], [0.588, 0.779, 17.66], [4.45, 4.303, 18.058], [4.439, 0.86, 19.235], [0.583, 4.504, 18.89], [2.951, 7.088, 19.239], [7.053, 3.239, 18.882], [5.928, 7.086, 19.245], [1.819, 3.239, 18.893], [4.442, 5.567, 19.265], [0.588, 1.98, 18.906], [4.332, 3.188, 20.226], [0.593, 7.306, 20.173], [3.004, 5.662, 20.212], [7.036, 2.054, 20.214], [5.856, 0.817, 20.219], [1.776, 4.477, 20.218], [3.016, 0.813, 20.216], [7.074, 4.45, 20.226], [5.873, 5.66, 20.22], [1.815, 2.029, 20.217], [4.436, 5.584, 21.165], [0.588, 1.991, 21.523], [5.97, 7.082, 21.17], [1.836, 3.236, 21.535], [2.917, 7.079, 21.177], [7.037, 3.232, 21.552], [4.436, 0.848, 21.196], [0.59, 4.472, 21.562], [0.592, 0.798, 22.767], [4.439, 4.341, 22.357], [7.257, 7.079, 22.383], [3.056, 3.228, 22.772], [1.626, 7.077, 22.387], [5.824, 3.228, 22.789], [0.592, 5.65, 22.818], [4.439, 2.101, 22.384], [0.59, 3.189, 23.862], [4.434, 7.103, 24.284], [6.784, 6.039, 23.74], [3.399, 1.725, 23.742], [2.055, 0.453, 23.766], [5.458, 4.754, 23.715], [6.816, 0.442, 23.764], [3.415, 4.752, 23.712], [2.088, 6.031, 23.743], [5.472, 1.72, 23.741]]}}], "notes_on_the_results": {"notes": ["the chemical potentials given are in the middle of the range that the two crystals allow; the search could add or remove atoms at those, as if from a reservoir, and the interface energy includes what that gained; had the two crystals been their only source, with pure elements left over, the same cells would give about 2.6 J/m², or less if those elements reacted in turn", "at electron barriers under 0.11 eV the Fermi level is inside r²SCAN's own conduction band, whose electrons may hold the barrier up", "in 1 of its 2 cells the two crystals have mixed, so the interface isn't abrupt: the barrier there is that of the mixed layer found, and not of the contact's own crystal and face, and the interface energy includes the heat of that reaction, as far as this thin cell and short search let it go"]}, "run_times": ["structure search with the learned potential PET-MAD, 3 runs (130 to 220 atoms): 655 to 1,234 s each on 16 vCPUs (AMD EPYC, Intel Xeon).", "r²SCAN relaxation in our DFT code, 2 runs (181 to 220 atoms): 273 to 876 s each on 16 vCPUs (AMD EPYC, Intel Xeon).", "r²SCAN single point in our DFT code (220 atoms): 467 s on 16 vCPUs (AMD EPYC).", "r²SCAN single point in our DFT code (181 atoms): 98 s on 16 vCPUs (AMD EPYC)."]}